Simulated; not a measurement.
{"material": "amorphous Ga₂Sn₂O₇ on 4H-SiC", "family": "amorphous insulators on GaN and silicon carbide", "design": {"channel": "4H-SiC", "host": "Sn", "guest": "Ga", "share": 0.5, "nitrogen": 0}, "what": "one cell of amorphous Ga₂Sn₂O₇", "formula": "Ga22Sn22O77", "method": "Quenched from the melt with the learned potential PET-MAD, which also gave the vibrations, and relaxed with its cell in r²SCAN (our DFT code). The gap with vibrations is from one snapshot, so its difference from the gap at rest is noisy. A gap is at Γ. It passes over one filled level for every 20 anions, and up to as many empty ones that are spread over fewer than ten atoms. The optical permittivity is from r²SCAN in VASP.", "check_against_measurements": {"summary": "Barriers for holes were compared with 18 photoemission values from three groups, mostly of simple oxides on GaN. A change of insulator within one group's values was 0.63 eV off, against 1.03 eV for predicting no change, but among the metal oxides alone it was hardly better than predicting no change. Barriers for electrons failed the same check (1.6 eV off, no better than no change), and oxynitrides, the interface's own dipole and the other properties are unchecked.", "properties": {"barrier for holes": {"bar": "missed, with an error in a change of 0.63 eV, where 0.5 was allowed and predicting no change gives 1.03", "least_change_taken_as_resolved": "0.65 eV"}}, "failed": {"barrier for electrons": "an error in a change of 1.63 eV, against a bar of 0.50 and 1.60 for predicting no change"}}, "known_limit": "Against 12 measured cases on GaN and SiC, ten of this method's conduction edges were within about 0.8 eV, as often high as low. MgO's was about 3 eV too low, and that of an oxide of Al and Ti 1.5 eV too high. So a change in the barrier for electrons between insulators was no better than predicting none.", "caveats": ["By our own rule, a cell is partly crystallised if its cations' strongest Bragg peak is over half a perfect crystal's. Glassy ones have 0.15 to 0.4 of it, and some lie between.", "The hybrid's gaps of these glasses can miss those of real films by about 2 eV either way. Silica's is 9.9 eV against a measured 8.9 (Afanas'ev and Stesmans, 2000), and MgO's barriers on GaN are 2.3 eV for holes and 0.1 for electrons, against a measured 1.2 and 2.8 (Supardan and colleagues, 2019)."], "quench_ps": 15.0, "partly_crystallised": false, "density_g_cm3": 5.694, "optical_permittivity_zz": 3.787, "gap_ev": {"r2scan": 1.765, "hse06": 2.839, "dielectric_dependent_pbe0": 3.709, "dielectric_dependent_pbe0_with_vibrations": 3.282}, "cations": {"Ga": {"anions_around": 4.5, "median_bond_angstrom": 1.884}, "Sn": {"anions_around": 5.727, "median_bond_angstrom": 2.067}}, "largest_force_left_ev_angstrom": 0.046, "structure_from_learned_potential": {"lattice_angstrom": [[11.641, 0.0, 0.0], [0.0, 11.641, 0.0], [0.0, 0.0, 11.641]], "sites_fractional": [["Ga", 0.0077, 0.9194, 0.0569], ["Sn", 0.7506, 0.081, 0.4723], ["O", 0.9399, 0.8382, 0.3584], ["Ga", 0.4326, 0.9406, 0.7147], ["O", 0.8938, 0.4673, 0.7672], ["O", 0.4516, 0.8625, 0.115], ["O", 0.2838, 0.1444, 0.9338], ["Sn", 0.4275, 0.3957, 0.6929], ["Sn", 0.9344, 0.5437, 0.5954], ["O", 0.5234, 0.6489, 0.2688], ["Sn", 0.8099, 0.4668, 0.0543], ["O", 0.861, 0.8861, 0.1112], ["Ga", 0.5494, 0.6053, 0.821], ["O", 0.8448, 0.1039, 0.9824], ["O", 0.4321, 0.6454, 0.529], ["O", 0.9759, 0.3855, 0.5539], ["Ga", 0.1136, 0.0952, 0.2727], ["O", 0.0602, 0.61, 0.7907], ["O", 0.6664, 0.7111, 0.1109], ["Sn", 0.3304, 0.9395, 0.4267], ["O", 0.7515, 0.2707, 0.6953], ["O", 0.5996, 0.0938, 0.3645], ["O", 0.6625, 0.6882, 0.5131], ["O", 0.1667, 0.2081, 0.5535], ["O", 0.7752, 0.3359, 0.943], ["Sn", 0.7944, 0.7627, 0.0092], ["O", 0.2458, 0.906, 0.0343], ["O", 0.032, 0.942, 0.5996], ["Ga", 0.7251, 0.0377, 0.9134], ["O", 0.226, 0.3674, 0.1345], ["O", 0.338, 0.892, 0.5961], ["Ga", 0.1797, 0.2641, 0.8602], ["Ga", 0.3361, 0.9825, 0.15], ["O", 0.4514, 0.0991, 0.1572], ["O", 0.8319, 0.6069, 0.9647], ["Ga", 0.6002, 0.0868, 0.2093], ["O", 0.6619, 0.7059, 0.7722], ["O", 0.1506, 0.0071, 0.4008], ["Sn", 0.5742, 0.8091, 0.2361], ["Sn", 0.3575, 0.7708, 0.9979], ["O", 0.2835, 0.8891, 0.2699], ["O", 0.4628, 0.0917, 0.7436], ["O", 0.6443, 0.4476, 0.1112], ["Ga", 0.6325, 0.5337, 0.5295], ["O", 0.6371, 0.4946, 0.8897], ["Ga", 0.6192, 0.1666, 0.7134], ["O", 0.1558, 0.4226, 0.8529], ["Sn", 0.524, 0.5782, 0.1141], ["O", 0.7246, 0.8128, 0.3326], ["O", 0.0931, 0.5869, 0.5003], ["O", 0.4228, 0.281, 0.5663], ["O", 0.6166, 0.1444, 0.5601], ["O", 0.8892, 0.7087, 0.6192], ["Sn", 0.8228, 0.7567, 0.4653], ["O", 0.8833, 0.5969, 0.4117], ["Ga", 0.5241, 0.7684, 0.5157], ["O", 0.7787, 0.2557, 0.4153], ["O", 0.6912, 0.2107, 0.1672], ["O", 0.8723, 0.3642, 0.1822], ["Ga", 0.0863, 0.7357, 0.8813], ["Ga", 0.8306, 0.229, 0.2664], ["Ga", 0.8429, 0.3045, 0.5563], ["Sn", 0.0477, 0.3428, 0.1394], ["O", 0.224, 0.045, 0.7102], ["Sn", 0.6285, 0.2851, 0.0207], ["Ga", 0.4992, 0.1898, 0.4496], ["O", 0.4943, 0.6681, 0.9638], ["O", 0.4531, 0.2888, 0.0141], ["O", 0.2323, 0.6968, 0.6682], ["O", 0.1214, 0.6812, 0.2652], ["O", 0.5984, 0.1289, 0.9476], ["O", 0.4222, 0.4494, 0.1875], ["O", 0.0628, 0.0192, 0.9505], ["O", 0.4028, 0.5215, 0.8169], ["O", 0.0636, 0.9585, 0.1971], ["O", 0.2447, 0.1253, 0.1887], ["O", 0.3052, 0.5162, 0.3716], ["O", 0.4874, 0.8626, 0.3915], ["O", 0.2314, 0.6768, 0.9184], ["O", 0.757, 0.8791, 0.8896], ["Sn", 0.2656, 0.613, 0.5154], ["O", 0.0075, 0.2084, 0.2456], ["Sn", 0.0526, 0.1095, 0.6223], ["Sn", 0.1104, 0.8457, 0.3232], ["Sn", 0.2384, 0.5628, 0.7823], ["O", 0.2809, 0.4788, 0.6314], ["O", 0.0478, 0.1898, 0.7821], ["Sn", 0.7258, 0.4214, 0.7676], ["Sn", 0.3624, 0.2565, 0.1652], ["O", 0.3779, 0.0892, 0.4873], ["O", 0.3367, 0.642, 0.1192], ["O", 0.9868, 0.7771, 0.9891], ["O", 0.7695, 0.9107, 0.5515], ["O", 0.3147, 0.2731, 0.7646], ["O", 0.1292, 0.8623, 0.8026], ["O", 0.2063, 0.7929, 0.4638], ["O", 0.6612, 0.9486, 0.1763], ["O", 0.5696, 0.4959, 0.6741], ["Ga", 0.0278, 0.5821, 0.3538], ["Ga", 0.4485, 0.4405, 0.3475], ["O", 0.0848, 0.4692, 0.2575], ["O", 0.5507, 0.8677, 0.6415], ["Sn", 0.1718, 0.856, 0.635], ["O", 0.8332, 0.0622, 0.3183], ["Ga", 0.007, 0.4819, 0.8724], ["O", 0.0689, 0.2545, 0.9905], ["Ga", 0.8172, 0.9175, 0.2573], ["Ga", 0.9745, 0.1489, 0.919], ["Sn", 0.7092, 0.8578, 0.7122], ["Ga", 0.3059, 0.1729, 0.6168], ["O", 0.7027, 0.0328, 0.7549], ["O", 0.768, 0.4708, 0.59], ["O", 0.426, 0.2785, 0.3265], ["O", 0.8927, 0.1429, 0.5662], ["O", 0.9879, 0.4697, 0.0279], ["Ga", 0.431, 0.192, 0.873], ["O", 0.5428, 0.2906, 0.7931], ["O", 0.5755, 0.4344, 0.4285], ["Sn", 0.2221, 0.9903, 0.8797], ["Sn", 0.2443, 0.534, 0.2093], ["O", 0.3715, 0.8875, 0.852]]}, "structure_after_r2scan": {"lattice_angstrom": [[11.425, 0.103, -0.106], [0.103, 11.727, 0.188], [-0.106, 0.188, 11.71]], "sites_fractional": [["Ga", 0.9815, 0.9393, 0.0446], ["Sn", 0.7553, 0.0771, 0.4726], ["O", 0.9427, 0.8415, 0.3662], ["Ga", 0.417, 0.9499, 0.7092], ["O", 0.9027, 0.4646, 0.7586], ["O", 0.4549, 0.8621, 0.1171], ["O", 0.2867, 0.1415, 0.9355], ["Sn", 0.431, 0.3944, 0.6968], ["Sn", 0.9412, 0.5357, 0.5798], ["O", 0.5217, 0.6516, 0.2801], ["Sn", 0.8043, 0.4642, 0.0391], ["O", 0.8696, 0.8584, 0.1311], ["Ga", 0.5578, 0.606, 0.8307], ["O", 0.8597, 0.0665, 0.9901], ["O", 0.437, 0.6452, 0.5319], ["O", 0.9766, 0.3772, 0.5448], ["Ga", 0.108, 0.0937, 0.2649], ["O", 0.0642, 0.6152, 0.8009], ["O", 0.6692, 0.7047, 0.1272], ["Sn", 0.3223, 0.9433, 0.4285], ["O", 0.7533, 0.2722, 0.6892], ["O", 0.6003, 0.0873, 0.3673], ["O", 0.6643, 0.6912, 0.5174], ["O", 0.1657, 0.2109, 0.5485], ["O", 0.7822, 0.319, 0.9486], ["Sn", 0.7907, 0.7603, 0.0195], ["O", 0.2479, 0.9049, 0.033], ["O", 0.0274, 0.9503, 0.5995], ["Ga", 0.7172, 0.029, 0.9272], ["O", 0.2254, 0.3677, 0.1365], ["O", 0.3179, 0.8947, 0.5975], ["Ga", 0.1809, 0.2632, 0.8623], ["Ga", 0.335, 0.9819, 0.1473], ["O", 0.4511, 0.0962, 0.1608], ["O", 0.8328, 0.6127, 0.9669], ["Ga", 0.6039, 0.085, 0.2124], ["O", 0.6612, 0.7051, 0.7621], ["O", 0.147, 0.0055, 0.395], ["Sn", 0.575, 0.8097, 0.2434], ["Sn", 0.3636, 0.7735, 0.9975], ["O", 0.283, 0.8915, 0.2696], ["O", 0.4679, 0.0925, 0.7451], ["O", 0.6395, 0.4469, 0.1011], ["Ga", 0.6236, 0.5402, 0.524], ["O", 0.6589, 0.4909, 0.8835], ["Ga", 0.6238, 0.167, 0.7134], ["O", 0.1637, 0.4223, 0.8571], ["Sn", 0.5263, 0.5815, 0.1283], ["O", 0.7214, 0.8236, 0.3453], ["O", 0.0977, 0.5745, 0.488], ["O", 0.4275, 0.2829, 0.5674], ["O", 0.6211, 0.1393, 0.5623], ["O", 0.919, 0.7024, 0.6117], ["Sn", 0.8261, 0.759, 0.473], ["O", 0.8818, 0.602, 0.4062], ["Ga", 0.5237, 0.7731, 0.5215], ["O", 0.7756, 0.2538, 0.4111], ["O", 0.691, 0.2097, 0.1671], ["O", 0.8678, 0.3704, 0.179], ["Ga", 0.0842, 0.7433, 0.8831], ["Ga", 0.8296, 0.2342, 0.2648], ["Ga", 0.8414, 0.3005, 0.5491], ["Sn", 0.0449, 0.3464, 0.1384], ["O", 0.2282, 0.0608, 0.7155], ["Sn", 0.6261, 0.2851, 0.018], ["Ga", 0.4996, 0.1818, 0.453], ["O", 0.5028, 0.6666, 0.9689], ["O", 0.4489, 0.2886, 0.0145], ["O", 0.2283, 0.6885, 0.6626], ["O", 0.1189, 0.6858, 0.2553], ["O", 0.596, 0.1261, 0.9569], ["O", 0.4229, 0.4498, 0.1918], ["O", 0.0669, 0.0246, 0.9413], ["O", 0.4126, 0.5231, 0.8191], ["O", 0.0544, 0.9654, 0.1867], ["O", 0.2406, 0.1252, 0.1841], ["O", 0.3062, 0.5144, 0.3719], ["O", 0.4818, 0.8652, 0.3955], ["O", 0.2365, 0.6822, 0.919], ["O", 0.7177, 0.8723, 0.9071], ["Sn", 0.2684, 0.6086, 0.5132], ["O", 0.004, 0.2126, 0.2454], ["Sn", 0.0576, 0.1133, 0.628], ["Sn", 0.1091, 0.8468, 0.3116], ["Sn", 0.2429, 0.5654, 0.7886], ["O", 0.2833, 0.4796, 0.6374], ["O", 0.043, 0.1993, 0.7821], ["Sn", 0.7318, 0.4245, 0.7502], ["Sn", 0.3608, 0.2519, 0.1642], ["O", 0.3781, 0.0862, 0.4954], ["O", 0.3396, 0.645, 0.1216], ["O", 0.967, 0.8035, 0.961], ["O", 0.7692, 0.9076, 0.5631], ["O", 0.3176, 0.2747, 0.7662], ["O", 0.1369, 0.8621, 0.7949], ["O", 0.2002, 0.7866, 0.4584], ["O", 0.6654, 0.9488, 0.1745], ["O", 0.5734, 0.4907, 0.6708], ["Ga", 0.0255, 0.5874, 0.3429], ["Ga", 0.4457, 0.4283, 0.3511], ["O", 0.0821, 0.4753, 0.2495], ["O", 0.5406, 0.8761, 0.6419], ["Sn", 0.1528, 0.839, 0.6255], ["O", 0.836, 0.0622, 0.319], ["Ga", 0.0116, 0.4823, 0.8692], ["O", 0.0655, 0.2544, 0.9933], ["Ga", 0.8195, 0.9184, 0.2625], ["Ga", 0.9716, 0.1542, 0.9193], ["Sn", 0.6973, 0.866, 0.7215], ["Ga", 0.3074, 0.1808, 0.6175], ["O", 0.7121, 0.0358, 0.766], ["O", 0.7698, 0.4762, 0.58], ["O", 0.4239, 0.2712, 0.3275], ["O", 0.8928, 0.1411, 0.5684], ["O", 0.9866, 0.4684, 0.0211], ["Ga", 0.4336, 0.1865, 0.8741], ["O", 0.5492, 0.2874, 0.799], ["O", 0.5781, 0.4358, 0.427], ["Sn", 0.2235, 0.9898, 0.8774], ["Sn", 0.246, 0.5339, 0.2078], ["O", 0.3774, 0.8915, 0.8531]]}, "run_times": ["r²SCAN and HSE06 on the channel's crystal in our DFT code (8 atoms): 8 s on 16 vCPUs (Intel Xeon).", "melt, quench and vibrations of the glass with PET-MAD, 6 runs (121 atoms): 1,995 to 3,324 s each on 4 vCPUs (AMD EPYC).", "r²SCAN relaxation of the glass in our DFT code, 6 runs (121 atoms): 168 to 764 s each on 16 vCPUs (AMD EPYC, Intel Xeon).", "levels of the glass in our DFT code, once with HSE06 and twice with dielectric-dependent PBE0, 6 runs (121 atoms): 390 to 684 s each on 16 vCPUs (AMD EPYC, Intel Xeon).", "melt and quench of the insulator on the channel with PET-MAD, 10 runs (290 atoms): 951 to 1,818 s each on 16 vCPUs (AMD EPYC, Intel Xeon).", "r²SCAN relaxation of the stack in our DFT code, 10 runs (386 atoms): 301 to 1,641 s each on 16 vCPUs (AMD EPYC, Intel Xeon)."]}